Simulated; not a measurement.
{"property": "migration barrier of a dopant or an impurity", "host": "In2O3", "host_structure": "bixbyite", "guest": "Ga", "defect": "interstitial Ga", "charge": 3, "unpaired_electrons": 0, "choice_of_charge": "A rough first look in r²SCAN tried the charges +3 and +1, and set aside +1, for which it had no lowest form that held its carriers. This one was taken as the only one left. It needn't be the stable one at a given Fermi level.", "definition": "The highest point of the lowest path that was found on which the guest can travel without end in at least one direction, counted from the defect's lowest form (a form is a relaxed local minimum), at a fixed charge and spin. As for diffusion in equilibrium, the path needn't pass through that form, though a guest that starts there has to get out of it first. The guest may take a host atom's site while that atom stays beside it (within 3.3 Å for the lowest form, unless the path has a lower one, and about 4.7 Å on the way, or 0.3 Å more in the larger cell). It leaves out the energy to form the defect, and any trapping at others.", "method": "Plane-wave PAW DFT in our DFT code, on the host's r²SCAN lattice, with the supercell fixed and all atoms free. Forms were relaxed from many starts and joined by climbing-image elastic bands, in r²SCAN at 420 eV, in 80 sites with one mean-value k-point. The search then went on from its low forms and hops in 320 sites with one mean-value k-point. In all it took 101 relaxations and 49 bands in r²SCAN. r²SCAN's barrier is from single points on the deciding structures, at 520 eV with 2×2×2 k-points. HSE06's adds to each of those the change from r²SCAN to HSE06 in the 80-site cell, where both relaxed the forms and the bands. HSE06 had no search of its own. The barrier has no spin polarisation. Single points at 420 eV, with the searches' k-points, then tested the lowest form and the highest saddle against r²SCAN's triplet and, if that lay under 2.5 eV above, against a start with opposite spins. Warnings about magnetism can come from those. A charged cell has a uniform background, and no correction, which would nearly cancel in a barrier. There is no zero-point, thermal, spin–orbit or added dispersion term.", "known_errors": "Against measured barriers of interstitials, r²SCAN missed 13 in covalent semiconductors, mostly silicon, by 0.11 eV on average (at worst 0.75 too low); 5 of H, Li and He in TiO₂, SnO₂ and In₂O₃ by 0.42 eV on average (at worst 1.15 too low); and 10 loosely measured ones, most in nitrides, by 0.43 eV on average (at worst 1.15 too low). HSE06 did about as well. None was of a halogen or in HfO₂, ZrO₂ or Al₂O₃, and a measured barrier can include trapping or be along a harder direction. The search can miss a lower form or path. A second one, with other random starts and twice the effort, moved 3 of 97 barriers by over 0.1 eV. VASP, on the same structures, came within 0.02 eV of 18 r²SCAN barriers of closed-shell defects in hosts with a gap, on average, and 0.11 at worst.", "migration_barrier_eV": {"r2SCAN": 1.01, "HSE06": 1.16}, "r2SCAN_barrier_is_for_travel": "in all three dimensions", "directions": {"about": "These are r²SCAN's as relaxed, and those by extent count from form A. Directions and planes are in the conventional cell, and stand for their equivalents, which together may span more dimensions than one path does. All but the lowest had a lighter search, and so are upper bounds.", "r2SCAN_barriers_by_extent_of_travel_eV": {"in all three dimensions": 1.01}}, "path": {"about": "Structures and energies here are r²SCAN's as relaxed, before the final single points, and energies count from form A. A letter stands for all of a form's copies by symmetry, and a hop may be taken either way. Up to five of the lowest forms are listed, with those on the path. Other atoms than those named may lie well off their sites.", "forms": {"A": {"r2SCAN_energy_eV": 0.0, "is": "Ga between the sites. Nearest to the guest are 4 O at 1.80 to 1.86 Å."}, "B": {"r2SCAN_energy_eV": 0.1, "is": "Ga between the sites. Nearest to the guest are 6 O at 1.98 to 2.15 Å."}, "C": {"r2SCAN_energy_eV": 0.18, "is": "Ga between the sites, with a displaced In atom 2.9 Å from it. Nearest to the guest are 3 O at 1.81 Å."}, "D": {"r2SCAN_energy_eV": 0.32, "is": "Ga 0.6 Å from a site of In, with a displaced In atom 2.8 Å from it. Nearest to the guest are 4 O at 1.86 to 1.92 Å."}, "E": {"r2SCAN_energy_eV": 0.5, "is": "Ga between the sites. Nearest to the guest are 6 O at 2.02 Å."}}, "hops": [{"hop": 1, "between": ["B", "A"], "largest_moves": "Ga by 2.0 Å", "r2SCAN_energies_along_it_eV": [0.1, 0.17, 0.5, 1.01, 0.28, 0.0], "is_the_highest": true}], "a_sequence_of_hops_that_repeats": [1, 1], "at_the_highest_saddle": "Nearest to the guest are 3 O at 1.76 to 1.81 Å."}, "r2SCAN_as_relaxed_by_sites_in_the_supercell_eV": {"80": 1.06, "320": 1.01, "80, for the larger cell's form and saddle": 1.06}, "structures": {"about": "The cells are the host's r²SCAN ones. The atoms are those within 4.5 Å of the guest, in Å from it, as r²SCAN relaxed them. The saddle needn't lie beside the lowest form.", "space_group": "Ia-3 (206)", "conventional_cell_ang": [[10.157, 0.0, 0.0], [0.0, 10.157, 0.0], [0.0, 0.0, 10.157]], "supercell_ang": [[-10.157, 10.157, 10.157], [10.157, -10.157, 10.157], [10.157, 10.157, -10.157]], "lowest_form": ["Ga 0.00 0.00 0.00", "O 0.95 -1.08 -1.08", "O -0.95 -1.08 1.08", "O -1.17 1.01 -1.03", "O 1.17 1.01 1.03", "In 0.00 2.70 0.00", "O 1.39 1.72 -1.56", "O -1.39 1.72 1.56", "In -2.77 0.39 0.40", "In 2.77 0.39 -0.40", "In 0.11 0.44 -2.80", "In -0.11 0.44 2.80", "In 0.00 -2.84 0.00", "O 1.30 -1.04 3.51", "O -1.30 -1.04 -3.51", "O -3.67 -0.60 -1.19", "O 3.67 -0.60 1.19", "O 1.34 -3.35 1.59", "O -1.34 -3.35 -1.59", "In -2.24 -2.27 2.57", "In 2.24 -2.27 -2.57", "O 3.73 -1.09 -1.60", "O -3.74 -1.09 1.60", "O -1.50 -0.67 3.89", "O 1.50 -0.67 -3.89", "O -1.46 -3.82 1.22", "O 1.46 -3.82 -1.23", "O -1.03 4.01 -1.18", "O 1.04 4.01 1.18", "In -2.86 -2.19 -2.54", "In 2.86 -2.19 2.54", "O -1.02 1.77 -3.95", "O 1.02 1.77 3.95"], "highest_saddle": ["Ga 0.00 0.00 0.00", "O 0.87 0.34 -1.49", "O -1.44 0.50 0.91", "O 0.74 -1.57 0.51", "In -0.92 2.46 -0.73", "In -0.73 -1.13 2.40", "In 2.63 -0.75 -0.52", "O -1.94 0.96 -1.78", "O 0.67 2.71 0.75", "O -1.50 -1.76 -1.75", "In -2.88 -0.69 -0.44", "O -2.00 -2.20 0.98", "In -0.63 -0.34 -3.10", "O 0.33 0.48 3.19", "O 3.04 0.88 0.85", "In -0.64 -3.25 -0.42", "In 1.92 1.85 2.39", "O 0.44 3.26 -2.02", "In 2.02 1.88 -2.71", "O -2.10 3.41 0.62", "O 0.82 -2.30 3.30", "O 3.59 0.53 -1.94", "O 3.54 -1.93 1.00", "In 2.00 -3.25 1.80", "In -3.27 1.97 1.82", "O 3.14 -2.32 -1.82", "O -4.27 0.50 0.56", "O 0.83 0.90 -4.17"]}, "warnings_in_any_run_including_those_set_aside": {"cutoff_below_recommended": "The cutoff of 420 eV is below the recommended 500 eV.", "barrier_in_doubt": "The path is highest at an end point, so it has no barrier, to the accuracy of force_tolerance.", "neb_end_point": "The first end point is at least 0.015 eV higher than another geometry on the same side of the energy maximum, so the barrier from this end point is underestimated.", "lost_moment": "An atom or the cell lost its initial magnetic moment."}, "run_times": ["a first look at one charge, with several r²SCAN relaxations side by side, in our DFT code (81 atoms): 154 s on 16 vCPUs (AMD EPYC).", "a stretch of the search, which is many r²SCAN relaxations and elastic bands, in our DFT code (81 atoms): 3,921 s on 16 vCPUs (AMD EPYC).", "r²SCAN single point, in our DFT code, 2 runs (81 atoms): 20 to 21 s each on 16 vCPUs (AMD EPYC).", "a stretch of the search, which is many r²SCAN relaxations and elastic bands, in our DFT code (321 atoms): 6,101 s on 32 vCPUs (AMD EPYC).", "r²SCAN single point, at the higher cutoff and on the finer mesh, in our DFT code, 4 runs (321 atoms): 573 to 867 s each on 16 vCPUs (AMD EPYC).", "relaxations in r²SCAN and then in HSE06, in our DFT code, 3 runs (81 atoms): 75 to 86 s each on 16 vCPUs (AMD EPYC).", "elastic bands in r²SCAN and then in HSE06, with their ends' relaxations, in our DFT code (81 atoms): 273 s on 16 vCPUs (AMD EPYC).", "HSE06 single point, in our DFT code (81 atoms): 41 s on 16 vCPUs (AMD EPYC).", "r²SCAN single points that test a closed shell against spin-polarised states, in our DFT code (321 atoms): 648 s on 32 vCPUs (AMD EPYC).", "r²SCAN and HSE06 single points that test a closed shell against spin-polarised states, in our DFT code, 2 runs (81 atoms): 175 to 185 s each on 16 vCPUs (AMD EPYC)."]}